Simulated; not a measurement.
{"property": "core-level binding energies and their shifts (XPS)", "surface": "bare W(110)", "species": "Zr(NMe2)4 (tetrakis(dimethylamido)zirconium), after a reaction on the surface. It is split into C8H23N4Zr (bonded to the surface's W) and H (bonded to the surface's W). Within the adsorbate 2 C–H bonds opened and 1 Zr–H bond formed.", "structure_from": "r²SCAN+rVV10 in our DFT code relaxed it, after a search with a learned potential. That search was for the whole adsorbate and met this product on the way, so other products may lie lower, and the barrier to it wasn't calculated. In that functional it lies at -5.27 eV from the clean slab and the free adsorbate.", "series": ["Core levels of the products of the adsorption of compounds of Zr on bare W(110), changing the ligands", "Core levels of the products of the adsorption of the compounds M(NMe2)4 on bare W(110), changing the central atom M", "Core levels of the products of the adsorption of Zr(NMe2)4 on the close-packed faces of bare metals, changing the metal", "Core levels of the products of the adsorption of Zr(NMe2)4 on the metals, nitrides and oxides that meet in selective deposition, changing the surface"], "slab": "The slab was cut from the bulk crystal, with 4 atomic layers. The lowest 2 are held at the bulk's places. Here its cell has 64 W, Zr, 8 C, 4 N and 24 H in all, on 1.13 nm², which makes 0.88 of the added species per nm².", "definition": "A binding energy is the energy that takes one electron out of that atom's core shell, with the other electrons relaxed and the nuclei held, as in the main line of an X-ray photoelectron spectrum (XPS). It counts from the Fermi level. For a shift from a gas, the clean face's work function is added. A shift is this line less the other, so that a positive one is a higher binding energy. Its initial-state part is the change in the depth of the shell's Kohn–Sham level without a hole, and its final-state part is the rest, which is negative where the hole is better screened. Satellites, multiplets and vibrations are left out.", "method": "Plane-wave PAW DFT in VASP 6.6.1, in r²SCAN, RPBE and PBEsol, all on that one structure, with a cutoff of 450 eV, real-space projectors, Gaussian smearing of 0.15 eV, a Γ-centred 3×3 mesh, and the Coulomb kernel cut off across the vacuum. The PAW files are W_sv_GW, Zr_sv, C, N_GW and H. Each energy is the difference of two self-consistent total energies, with and without the hole (ΔSCF). The hole is spherical and has no spin, and the rest of the core is frozen. The runs have no spin. The electron goes to the Fermi level. Our own classical correction, for a charge and its mirror image with the calculated dipole, takes out the repulsion of the hole's periodic images. Charges are Bader's, from critic2, and count the hole's own. They're only a rough guide to a shift, since a hole makes its atom's basin swell, and the border between two atoms of one element moves easily. So a species' gain of Bader electrons overstates what the hole draws from the slab, most of all where its atom is bonded to the surface. A bond here is a distance within about 0.4 Å of the sum of two covalent radii.", "scale": "The calculation gives only differences, so each functional is made to match one measured line of each element, which no shift depends on: Zr 3d5/2 at 178.8 eV from the Fermi level in zirconium (as given by the X-Ray Data Booklet); N 1s at 405.52 eV in NH3 gas (as given by Jana and Herbert, 2023); C 1s at 290.84 eV in CH4 gas (as given by Wang and Chong, 2025); W 4f7/2 at 31.4 eV from the Fermi level in tungsten (as given by the X-Ray Data Booklet).", "known_errors": "Our lab check was on faces of metals, clean and with atoms or small molecules. r²SCAN missed 19 measured shifts of the substrate's own top atoms by 0.07 eV on average, or 20% of their mean size (RPBE by 0.06 eV and PBEsol by 0.06 eV), and by 0.1 at most, and had the right sign in 15 of the 15 of 0.2 eV or more. It missed 34 binding energies by 0.20 eV on average, or 0.05% (RPBE by 0.26 eV and PBEsol by 0.27 eV), and by 0.7 at most. In a change of those from one species or surface to another it missed by 0.29 eV, or 23% of the changes' mean size. That met our own marks. It had no case like this one, with such a species on this sort of substrate, so these values' errors may be larger. A transition metal's own line in a compound is less sure: r²SCAN missed 6 measured shifts of Ti, Cr, Fe and Co between gases by 0.45 eV on average, or 18% (HSE06 by 0.30 eV). The scale of Zr is set in a metallic crystal, and carries over to other materials less well. On such scales r²SCAN's binding energies of gases were off from measurements by -0.1 to +0.1 eV for Sn, -1.2 to -0.3 eV for Ti, -1.1 to -0.3 eV for Cr, +0.3 to +0.4 eV for Fe and +0.2 to +0.9 eV for Co (at most 0.3%), and no other element was tested. A distance between such a line and another element's has that error too, and shifts between like compounds should be surer. On the molecules by which we chose the PAW files, r²SCAN's shifts differed on average from those of all-electron PySCF, whose whole core relaxes, by 0.05 eV for Zr (2%; 4 molecules; 0.05 eV in the final-state part alone), 0.04 eV for N (1%; 8 molecules; 0.02 eV in the final-state part alone), 0.05 eV for C (1%; 10 molecules; 0.03 eV in the final-state part alone) and 0.07 eV for W (1%; 4 molecules; 0.03 eV in the final-state part alone). In tests on Al, Cu or Ru, a line moved by 0.02 eV on average and 0.07 at most with the holes twice as far apart, at the same coverage (6 holes, in PBEsol); by 0.01 eV on average and 0.02 at most with a finer k-mesh (6 holes, in PBEsol); by 0.04 eV on average and 0.14 at most with a cutoff of 600 eV and exact projectors (6 holes, in r²SCAN). At the top of a tall species the holes' distance moved one by 0.11 eV. No thicker slab of a metal was tested. No shift of a surface species from a free molecule was checked against measurements, and such a one also has the error of the face's vacuum level. The lines are for this coverage, and include the field of the species in the other cells. In three PBEsol tests outside metals, a quarter of the coverage moved a line by 0.14 to 0.37 eV, or 14 to 27% of the species' change to the vacuum level. A line also depends on its structure: bonds 0.02 Å shorter moved one molecule's Hf 4f by 0.22 eV.", "not_calculated": "The lines of 3 further sorts of atom in or beside the species.", "substrate": {"about": "Its own lines are of a hole in a supercell of 64 atoms of the bulk crystal, at the slab's calculated lattice. The scales' crystals have lattices of their own, so even a pure metal's line can differ a little from the one that sets its scale.", "binding_energy_eV": {"W 4f7/2": {"r²SCAN": 31.39, "RPBE": 31.39, "PBEsol": 31.39}}, "clean_face's_work_function_eV": {"r²SCAN": 4.92, "RPBE": 4.68, "PBEsol": 4.92}, "work_function_with_the_species_in_r²SCAN_eV": 3.17}, "lines": [{"line": "Zr 3d5/2", "atom": "Zr1", "which_is": "Zr in C8H23N4Zr, bonded to H and 4 N, and to 2 W of the surface", "atoms_like_it_with_itself": 1, "bond_lengths_ang": {"H": [2.0], "N": [2.09, 2.2, 2.22, 2.5], "surface W": [2.94, 3.58]}, "height_over_the_clean_face's_outermost_heavy_atom_ang": 2.6, "binding_energy_eV": {"r²SCAN": 180.06, "RPBE": 179.96, "PBEsol": 179.89}, "shifts": [{"from": "free Zr(NMe2)4's Zr bonded to 4 N", "eV": {"r²SCAN": -0.24, "RPBE": -0.39, "PBEsol": -0.12}, "initial-state_part_in_r²SCAN_eV": 2.55, "final-state_part_in_r²SCAN_eV": -2.79}], "in_r²SCAN": {"bader_charge_without_and_with_the_hole_e": [2.08, 1.74], "species'_gain_of_bader_electrons_with_the_hole": 1.1, "correction_for_the_hole's_images_already_included_eV": 0.0}}, {"line": "N 1s", "atom": "N2", "which_is": "N in C8H23N4Zr, bonded to 2 C and Zr, and to 2 W of the surface", "atoms_like_it_with_itself": 1, "bond_lengths_ang": {"C": [1.47, 1.49], "Zr": [2.5], "surface W": [2.24, 2.31]}, "height_over_the_clean_face's_outermost_heavy_atom_ang": 1.9, "binding_energy_eV": {"r²SCAN": 399.04, "RPBE": 399.1, "PBEsol": 399.28}, "shifts": [{"from": "free Zr(NMe2)4's N bonded to 2 C and Zr", "eV": {"r²SCAN": 1.12, "RPBE": 0.99, "PBEsol": 1.19}, "initial-state_part_in_r²SCAN_eV": 3.73, "final-state_part_in_r²SCAN_eV": -2.61}], "in_r²SCAN": {"bader_charge_without_and_with_the_hole_e": [-1.3, -1.23], "species'_gain_of_bader_electrons_with_the_hole": 0.76, "correction_for_the_hole's_images_already_included_eV": -0.01}}, {"line": "C 1s", "atom": "C3", "which_is": "C in C8H23N4Zr, bonded to H and N, and to 3 W of the surface", "atoms_like_it_with_itself": 1, "bond_lengths_ang": {"H": [1.1], "N": [1.47], "surface W": [2.16, 2.36, 2.46]}, "height_over_the_clean_face's_outermost_heavy_atom_ang": 1.6, "binding_energy_eV": {"r²SCAN": 284.28, "RPBE": 284.35, "PBEsol": 284.52}, "shifts": [{"from": "free Zr(NMe2)4's C bonded to 3 H and N (the mean of 8 such atoms, at 290.89 eV in r²SCAN, which lie from 290.81 to 290.98)", "eV": {"r²SCAN": -1.7, "RPBE": -1.78, "PBEsol": -1.43}, "initial-state_part_in_r²SCAN_eV": 2.04, "final-state_part_in_r²SCAN_eV": -3.74}], "in_r²SCAN": {"bader_charge_without_and_with_the_hole_e": [-0.4, -0.98], "species'_gain_of_bader_electrons_with_the_hole": 0.89, "correction_for_the_hole's_images_already_included_eV": 0.0}}, {"line": "N 1s", "atom": "N4", "which_is": "N in C8H23N4Zr, bonded to 2 C and Zr, and to W of the surface", "atoms_like_it_with_itself": 2, "bond_lengths_ang": {"C": [1.47, 1.47], "Zr": [2.2], "surface W": [2.28]}, "height_over_the_clean_face's_outermost_heavy_atom_ang": 2.4, "binding_energy_eV": {"r²SCAN": 398.64, "RPBE": 398.67, "PBEsol": 398.81}, "shifts": [{"from": "free Zr(NMe2)4's N bonded to 2 C and Zr", "eV": {"r²SCAN": 0.71, "RPBE": 0.56, "PBEsol": 0.72}, "initial-state_part_in_r²SCAN_eV": 2.87, "final-state_part_in_r²SCAN_eV": -2.16}], "in_r²SCAN": {"bader_charge_without_and_with_the_hole_e": [-1.28, -1.22], "species'_gain_of_bader_electrons_with_the_hole": 0.65, "correction_for_the_hole's_images_already_included_eV": -0.01}}, {"line": "N 1s", "atom": "N5", "which_is": "N in C8H23N4Zr, bonded to 2 C and Zr", "atoms_like_it_with_itself": 1, "bond_lengths_ang": {"C": [1.44, 1.45], "Zr": [2.09]}, "height_over_the_clean_face's_outermost_heavy_atom_ang": 4.7, "doubt": "With a hole in every cell the work function is under 2 eV, so the species probably draws too many electrons. In one such test, putting the holes twice as far apart cut those by 30%, and the line by 0.11 eV. The hole draws much of an electron from the slab, although it lies over 4 Å above the surface. That state may be weak in a spectrum, whose main line would then lie higher.", "binding_energy_eV": {"r²SCAN": 398.3, "RPBE": 398.26, "PBEsol": 398.42}, "shifts": [{"from": "free Zr(NMe2)4's N bonded to 2 C and Zr", "eV": {"r²SCAN": 0.37, "RPBE": 0.16, "PBEsol": 0.33}, "initial-state_part_in_r²SCAN_eV": 2.14, "final-state_part_in_r²SCAN_eV": -1.77}], "in_r²SCAN": {"bader_charge_without_and_with_the_hole_e": [-1.28, -1.2], "species'_gain_of_bader_electrons_with_the_hole": 0.8, "correction_for_the_hole's_images_already_included_eV": -0.11}}, {"line": "C 1s", "atom": "C6", "which_is": "C in C8H23N4Zr, bonded to 3 H and N", "atoms_like_it_with_itself": 7, "bond_lengths_ang": {"H": [1.1, 1.1, 1.1], "N": [1.47]}, "height_over_the_clean_face's_outermost_heavy_atom_ang": 3.0, "binding_energy_eV": {"r²SCAN": 285.47, "RPBE": 285.43, "PBEsol": 285.39}, "shifts": [{"from": "free Zr(NMe2)4's C bonded to 3 H and N (the mean of 8 such atoms, at 290.89 eV in r²SCAN, which lie from 290.81 to 290.98)", "eV": {"r²SCAN": -0.51, "RPBE": -0.71, "PBEsol": -0.56}, "initial-state_part_in_r²SCAN_eV": 1.92, "final-state_part_in_r²SCAN_eV": -2.43}], "in_r²SCAN": {"bader_charge_without_and_with_the_hole_e": [0.29, -0.82], "species'_gain_of_bader_electrons_with_the_hole": 0.6, "range_of_the_like_atoms'_initial-state_shifts_from_this_one_eV": [-0.19, 0.37], "correction_for_the_hole's_images_already_included_eV": -0.02}}, {"line": "W 4f7/2", "atom": "W7", "which_is": "surface W bonded to H and 10 W, and to N and Zr of the species", "atoms_like_it_with_itself": 1, "bond_lengths_ang": {"H": [2.0], "W": "2.64 to 3.38", "species N": [2.31], "species Zr": [2.94]}, "height_over_the_clean_face's_outermost_heavy_atom_ang": 0.0, "binding_energy_eV": {"r²SCAN": 31.27, "RPBE": 31.29, "PBEsol": 31.3}, "shifts": [{"from": "the substrate's own line", "eV": {"r²SCAN": -0.12, "RPBE": -0.1, "PBEsol": -0.09}, "initial-state_part_in_r²SCAN_eV": -0.02, "final-state_part_in_r²SCAN_eV": -0.1}], "in_r²SCAN": {"bader_charge_without_and_with_the_hole_e": [0.13, -0.44], "correction_for_the_hole's_images_already_included_eV": 0.0}}, {"line": "W 4f7/2", "atom": "W8", "which_is": "surface W bonded to H and 10 W", "atoms_like_it_with_itself": 3, "bond_lengths_ang": {"H": [2.07], "W": "2.67 to 3.20"}, "height_over_the_clean_face's_outermost_heavy_atom_ang": 0.0, "binding_energy_eV": {"r²SCAN": 31.15, "RPBE": 31.16, "PBEsol": 31.16}, "shifts": [{"from": "the substrate's own line", "eV": {"r²SCAN": -0.24, "RPBE": -0.23, "PBEsol": -0.23}, "initial-state_part_in_r²SCAN_eV": -0.06, "final-state_part_in_r²SCAN_eV": -0.18}], "in_r²SCAN": {"bader_charge_without_and_with_the_hole_e": [0.08, -0.49], "range_of_the_like_atoms'_initial-state_shifts_from_this_one_eV": [-0.03, 0.04], "correction_for_the_hole's_images_already_included_eV": 0.0}}, {"line": "W 4f7/2", "atom": "W9", "which_is": "surface W bonded to H and 10 W, and to C and Zr of the species", "atoms_like_it_with_itself": 1, "bond_lengths_ang": {"H": [1.83], "W": "2.67 to 3.18", "species C": [2.16], "species Zr": [3.58]}, "height_over_the_clean_face's_outermost_heavy_atom_ang": 0.0, "binding_energy_eV": {"r²SCAN": 31.16, "RPBE": 31.17, "PBEsol": 31.17}, "shifts": [{"from": "the substrate's own line", "eV": {"r²SCAN": -0.23, "RPBE": -0.22, "PBEsol": -0.22}, "initial-state_part_in_r²SCAN_eV": -0.13, "final-state_part_in_r²SCAN_eV": -0.1}], "in_r²SCAN": {"bader_charge_without_and_with_the_hole_e": [0.36, -0.22], "correction_for_the_hole's_images_already_included_eV": 0.0}}, {"line": "W 4f7/2", "atom": "W10", "which_is": "surface W bonded to 10 W, and to N and C of the species", "atoms_like_it_with_itself": 1, "bond_lengths_ang": {"W": "2.69 to 3.18", "species N": [2.24], "species C": [2.36]}, "height_over_the_clean_face's_outermost_heavy_atom_ang": 0.1, "binding_energy_eV": {"r²SCAN": 31.42, "RPBE": 31.42, "PBEsol": 31.42}, "shifts": [{"from": "the substrate's own line", "eV": {"r²SCAN": 0.03, "RPBE": 0.03, "PBEsol": 0.03}, "initial-state_part_in_r²SCAN_eV": 0.19, "final-state_part_in_r²SCAN_eV": -0.16}], "in_r²SCAN": {"bader_charge_without_and_with_the_hole_e": [0.28, -0.27], "correction_for_the_hole's_images_already_included_eV": 0.0}}], "agreement_of_the_functionals": {"shifts_whose_sign_they_agree_on": 8, "shifts_whose_sign_they_disagree_on": 0, "other_shifts_within_0.1_eV_of_zero_in_one_or_more": 2, "their_mean_span": "0.14 eV, or 27% of the shifts' mean size"}, "clean_face's_top_atoms'_binding_energies_in_r²SCAN_eV": ["W bonded to 10 W, 0.0 Å deep: 31.16", "W bonded to 14 W, 2.2 Å deep: 31.40"], "structure": {"about": "In Å, with z along the outward normal. The atoms with lines are numbered, and the rest of the species and the slab's nearest atoms follow.", "cell_ang": [[10.951, 0.0, 0.0], [-3.65, 10.325, 0.0], [0.0, 0.0, 24.0]], "atoms": ["Zr1 0.00 0.00 0.00", "N2 -0.15 2.39 -0.72", "C3 -1.59 2.53 -0.96", "N4 -1.64 -1.46 -0.19", "N5 0.10 0.19 2.08", "C6 2.92 -0.36 0.40", "W7 0.74 1.28 -2.54", "W8 -6.67 -1.35 -2.58", "W9 -2.19 1.21 -2.56", "W10 -0.29 3.76 -2.49", "C -1.40 -2.75 0.47", "C -2.96 -1.02 0.26", "H -1.30 -2.62 1.56", "H -2.24 -3.43 0.28", "H -0.50 -3.23 0.09", "H -3.76 -1.65 -0.21", "H -3.16 0.02 -0.01", "H -3.08 -1.15 1.34", "N 1.85 -1.23 -0.13", "C 1.96 -2.51 0.60", "H 3.91 -0.71 0.06", "H 2.80 0.67 0.04", "H 2.91 -0.36 1.49", "H 1.39 -3.29 0.11", "H 1.62 -2.40 1.64", "H 3.01 -2.83 0.62", "C 0.43 3.19 0.39", "H -2.12 2.97 -0.11", "H -0.82 0.27 -1.81", "H 1.51 3.10 0.35", "H 0.16 4.24 0.29", "H 0.07 2.82 1.36", "C -1.16 0.84 2.40", "C 0.82 -0.12 3.29", "H -1.73 1.11 1.49", "H -1.82 0.20 3.00", "H -1.01 1.78 2.95", "H 1.74 -0.66 3.07", "H 1.09 0.79 3.84", "H 0.22 -0.74 3.97", "W -1.25 -1.46 -2.44", "H -7.03 -3.07 -1.50", "W 1.54 -1.31 -2.36", "W -3.97 -1.39 -2.62", "W -3.00 3.80 -2.53", "W 3.38 1.22 -2.60", "W 1.54 2.51 -4.75", "W -5.76 -0.09 -4.76", "W -4.86 1.21 -2.60", "W -7.61 -2.65 -4.73", "W -1.20 2.49 -4.73", "W -3.03 -0.12 -4.77", "W -1.21 6.36 -2.56", "W -0.28 -0.09 -4.72", "W 2.48 3.80 -2.61", "W 0.63 5.09 -4.75", "W -5.76 -3.99 -2.58", "W -3.92 6.34 -2.59", "W -3.03 -3.98 -2.61", "W -3.93 2.49 -4.74", "W 2.44 -0.09 -4.74", "W -4.86 -2.68 -4.74", "W -2.10 5.07 -4.73"]}, "run_times": ["the ground state of a slab in VASP, in PBEsol and then RPBE and then r²SCAN (101 atoms): 5,967 s on 16 vCPUs (AMD EPYC).", "a core hole of a slab in VASP, in PBEsol and then RPBE and then r²SCAN, 10 runs (101 atoms): 5,084 to 12,319 s each on 16 vCPUs (AMD EPYC, Intel Xeon)."]}